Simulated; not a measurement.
{"series": "dissociative adsorption, as the cover of the other sites changes (reaction: SnH₄(g) → SnH₃* + H*; crystal: Si; face: (001)-2×1 with rebonded SB steps; at the two atoms of the upper terrace's last dimer (bare Si and bare Si))", "what_changes": "the cover of the other sites", "about": "These values are gathered from the members' own records, and the series may have further members that aren't given here. A pair of members is compared in the methods that have both. The methods disagree on it if two put it in opposite orders, each by more than any stated margin, and it's otherwise too close to tell if one is within that margin. Signs are counted likewise. A percentage is null where the mean size is within the margin. Agreement between methods doesn't show that they're right.", "quantities": [{"quantity": "the adsorption energy, in eV", "methods_and_checks": [{"for": ["H"], "about": "Plane-wave PAW DFT on slabs in the DFT code, with no zero-point terms. A learned potential proposed the structures, r²SCAN+rVV10 converged them, and any other method is a single point on those. This sort of step missed our check against measurements. Against 3 measured activation energies of hydrides' and HCl's sticking on Si(001) and Ge(001), with zero-point terms added and the lowest of our mechanisms for each, r²SCAN+rVV10 was off by 0.33 eV on average (98% of their mean size), and too low in each. On the same structures the error was 0.26 eV (77%) in HSE06-D3(BJ), 0.21 eV (62%) in rev-vdW-DF2, 0.19 eV (57%) in RPBE. An apparent activation energy of sticking is only a rough measure of the saddle's energy from the gas. RPBE has no dispersion term, so can put a state that dispersion binds, as it does a large adsorbed molecule, far too high. The methods' agreement is therefore also counted without it. A value “on a cluster” is a hybrid's on the slab, corrected to the named method on a cluster that is cut from it, and so isn't independent of that hybrid's."}, {"for": ["none"], "about": "Plane-wave PAW DFT on slabs in the DFT code, with no zero-point terms. A learned potential proposed the structures, r²SCAN+rVV10 converged them, and any other method is a single point on those. This sort of step missed our check against measurements. Against 3 measured activation energies of hydrides' and HCl's sticking on Si(001) and Ge(001), with zero-point terms added and the lowest of our mechanisms for each, r²SCAN+rVV10 was off by 0.33 eV on average (98% of their mean size), and too low in each. On the same structures the error was 0.26 eV (77%) in HSE06-D3(BJ), 0.21 eV (62%) in rev-vdW-DF2, 0.19 eV (57%) in RPBE. An apparent activation energy of sticking is only a rough measure of the saddle's energy from the gas. RPBE has no dispersion term, so can put a state that dispersion binds, as it does a large adsorbed molecule, far too high. The methods' agreement is therefore also counted without it."}], "members": [{"member": "H", "r²SCAN+rVV10": -0.38, "CCSD(T) on a cluster": -0.29, "HSE06-D3(BJ)": -0.5, "rev-vdW-DF2": -0.38, "RPBE": 0.02, "ωB97M-V on a cluster": -0.45}, {"member": "none", "note": "Its own record lists a doubt.", "r²SCAN+rVV10": -0.75, "HSE06-D3(BJ)": -0.89, "rev-vdW-DF2": -0.66, "RPBE": -0.22}], "agreement": {"margin": 0.03, "all methods but CCSD(T) on a cluster and RPBE and ωB97M-V on a cluster": {"on_each_member's_sign": {"agree": 2, "disagree": 0}, "on_each_pair's_order": {"agree": 1, "disagree": 0}}, "all methods": {"on_each_member's_sign": {"agree": 1, "disagree": 0, "too_close_to_tell": 1}, "on_each_pair's_order": {"agree": 1, "disagree": 0}}, "HSE06-D3(BJ) against r²SCAN+rVV10": {"on_each_member's_sign": {"agree": 2, "disagree": 0}, "on_each_pair's_order": {"agree": 1, "disagree": 0}, "mean_difference": -0.13, "mean_absolute_difference_as_percent_of_the_mean_size": 23.0, "mean_absolute_difference_in_changes_between_members_as_percent_of_their_mean_size": 5.4}, "rev-vdW-DF2 against r²SCAN+rVV10": {"on_each_member's_sign": {"agree": 2, "disagree": 0}, "on_each_pair's_order": {"agree": 1, "disagree": 0}, "mean_difference": 0.045, "mean_absolute_difference_as_percent_of_the_mean_size": 8.0, "mean_absolute_difference_in_changes_between_members_as_percent_of_their_mean_size": 24.3}, "RPBE against r²SCAN+rVV10": {"on_each_member's_sign": {"agree": 1, "disagree": 0, "too_close_to_tell": 1}, "on_each_pair's_order": {"agree": 1, "disagree": 0}, "mean_difference": 0.465, "mean_absolute_difference_as_percent_of_the_mean_size": 82.3, "mean_absolute_difference_in_changes_between_members_as_percent_of_their_mean_size": 35.1}}}, {"quantity": "the reaction energy, in eV", "methods_and_checks": [{"for": ["H"], "about": "Plane-wave PAW DFT on slabs in the DFT code, with no zero-point terms. A learned potential proposed the structures, r²SCAN+rVV10 converged them, and any other method is a single point on those. This sort of step missed our check against measurements. Against 3 measured activation energies of hydrides' and HCl's sticking on Si(001) and Ge(001), with zero-point terms added and the lowest of our mechanisms for each, r²SCAN+rVV10 was off by 0.33 eV on average (98% of their mean size), and too low in each. On the same structures the error was 0.26 eV (77%) in HSE06-D3(BJ), 0.21 eV (62%) in rev-vdW-DF2, 0.19 eV (57%) in RPBE. An apparent activation energy of sticking is only a rough measure of the saddle's energy from the gas. RPBE has no dispersion term, so can put a state that dispersion binds, as it does a large adsorbed molecule, far too high. The methods' agreement is therefore also counted without it. A value “on a cluster” is a hybrid's on the slab, corrected to the named method on a cluster that is cut from it, and so isn't independent of that hybrid's."}, {"for": ["none"], "about": "Plane-wave PAW DFT on slabs in the DFT code, with no zero-point terms. A learned potential proposed the structures, r²SCAN+rVV10 converged them, and any other method is a single point on those. This sort of step missed our check against measurements. Against 3 measured activation energies of hydrides' and HCl's sticking on Si(001) and Ge(001), with zero-point terms added and the lowest of our mechanisms for each, r²SCAN+rVV10 was off by 0.33 eV on average (98% of their mean size), and too low in each. On the same structures the error was 0.26 eV (77%) in HSE06-D3(BJ), 0.21 eV (62%) in rev-vdW-DF2, 0.19 eV (57%) in RPBE. An apparent activation energy of sticking is only a rough measure of the saddle's energy from the gas. RPBE has no dispersion term, so can put a state that dispersion binds, as it does a large adsorbed molecule, far too high. The methods' agreement is therefore also counted without it."}], "members": [{"member": "H", "r²SCAN+rVV10": -2.56, "CCSD(T) on a cluster": -2.55, "HSE06-D3(BJ)": -2.67, "rev-vdW-DF2": -2.36, "RPBE": -2.06, "ωB97M-V on a cluster": -2.69}, {"member": "none", "note": "Its own record lists a doubt.", "r²SCAN+rVV10": -2.46, "HSE06-D3(BJ)": -2.58, "rev-vdW-DF2": -2.24, "RPBE": -1.91}], "agreement": {"margin": 0.03, "all methods but CCSD(T) on a cluster and RPBE and ωB97M-V on a cluster": {"on_each_member's_sign": {"agree": 2, "disagree": 0}, "on_each_pair's_order": {"agree": 1, "disagree": 0}}, "all methods": {"on_each_member's_sign": {"agree": 2, "disagree": 0}, "on_each_pair's_order": {"agree": 1, "disagree": 0}}, "HSE06-D3(BJ) against r²SCAN+rVV10": {"on_each_member's_sign": {"agree": 2, "disagree": 0}, "on_each_pair's_order": {"agree": 1, "disagree": 0}, "mean_difference": -0.115, "mean_absolute_difference_as_percent_of_the_mean_size": 4.6, "mean_absolute_difference_in_changes_between_members_as_percent_of_their_mean_size": 10.0}, "rev-vdW-DF2 against r²SCAN+rVV10": {"on_each_member's_sign": {"agree": 2, "disagree": 0}, "on_each_pair's_order": {"agree": 1, "disagree": 0}, "mean_difference": 0.21, "mean_absolute_difference_as_percent_of_the_mean_size": 8.4, "mean_absolute_difference_in_changes_between_members_as_percent_of_their_mean_size": 20.0}, "RPBE against r²SCAN+rVV10": {"on_each_member's_sign": {"agree": 2, "disagree": 0}, "on_each_pair's_order": {"agree": 1, "disagree": 0}, "mean_difference": 0.525, "mean_absolute_difference_as_percent_of_the_mean_size": 20.9, "mean_absolute_difference_in_changes_between_members_as_percent_of_their_mean_size": 50.0}}}]}